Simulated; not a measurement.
{"formula": "Mg4Ag2Ga5", "space_group": "P2/m", "property": "electric field gradients and quadrupole couplings", "method": {"name": "r²SCAN", "program": "dft", "known_error": "In our tests on 74 crystals, 83 quadrupole couplings of various elements lay typically 10% from the measured ones, and within 25% four times in five, though small ones can be far off."}, "notes": ["The gradients are for atoms at rest. Vzz is the tensor's principal value of largest size. A coupling is the size of eQVzz/h, for the isotope's tabulated quadrupole moment Q (Stone, IAEA, INDC(NDS)-0833, 2021). A site's number counts its element's sites in the structure's order."], "caution": "Some of these results are doubtful; see the notes after them.", "structure": {"cell": {"a": 7.041, "b": 3.061, "c": 9.317, "beta": 94.35}, "sites": [["Mg", "2m", 0.2203, 0, 0.5557], ["Mg", "2m", 0.328, 0, 0.1071], ["Ag", "2n", 0.4354, 0.5, 0.357], ["Ga", "1b", 0, 0.5, 0], ["Ga", "2n", 0.0572, 0.5, 0.2942], ["Ga", "2n", 0.3071, 0.5, 0.8393]], "relaxed_in": "r²SCAN", "starting_structure": "a calculated one from the Alexandria database"}, "values": {"sites": {"Mg1": {"Vzz_1e21_V_per_m2": 0.74, "asymmetry": 0.52, "isotope": "25Mg", "quadrupole_coupling_size_MHz": 3.58, "highest_NQR_line_MHz": 1.03}, "Mg2": {"Vzz_1e21_V_per_m2": 0.45, "asymmetry": 0.94, "isotope": "25Mg", "quadrupole_coupling_size_MHz": 2.18, "highest_NQR_line_MHz": 0.582}, "Ag": {"Vzz_1e21_V_per_m2": 5.72, "asymmetry": 0.23}, "Ga1": {"Vzz_1e21_V_per_m2": -3.93, "asymmetry": 0.65, "Vzz_axis": "at 70° to its shortest bond (to Ga)", "isotope": "69Ga", "quadrupole_coupling_size_MHz": 16.3, "highest_NQR_line_MHz": 8.69}, "Ga2": {"Vzz_1e21_V_per_m2": 4.4, "asymmetry": 0.92, "Vzz_axis": "along b", "isotope": "69Ga", "quadrupole_coupling_size_MHz": 18.2, "highest_NQR_line_MHz": 10.3}, "Ga3": {"Vzz_1e21_V_per_m2": -4.63, "asymmetry": 0.87, "Vzz_axis": "towards a neighbouring Ag", "isotope": "69Ga", "quadrupole_coupling_size_MHz": 19.2, "highest_NQR_line_MHz": 10.7}}}, "ground_state": {"method": "r²SCAN", "program": "dft", "energy_above_hull_meV_per_atom": 47, "magnetic_order": "none"}, "notes_on_the_results": {"notes": ["By Löwdin's projections, Ga1's p orbital along the axis of Vzz holds 0.94 electrons, and the two across it 0.70 each on average; Ga2's p orbital along the axis of Vzz holds 0.77 electrons, and the two across it 0.95 each on average; Ga3's p orbital along the axis of Vzz holds 0.99 electrons, and the two across it 0.83 each on average. These counts move charge from anions to cations, so they compare only between sites with like neighbours, and to about 0.03 electron. In our tests such counts followed large changes of a gradient, but not always those of about 10%.", "At Mg1, Mg2 and Ag, a coarser mesh of k-points may change the gradient by up to a quarter, or by 0.04 × 10²¹ V/m² where it is small.", "Where the asymmetry is near 1, Vzz's sign and axis say little."]}, "run_times": {"this_property": ["r²SCAN single point with electric field gradients, 2 runs (11 atoms): 14 s (440 k-points) and 22 s (936 k-points) on 16 vCPUs (AMD EPYC).", "r²SCAN single point (11 atoms, 440 k-points): 15 s on 16 vCPUs (AMD EPYC).", "Together these used 14 vCPU-minutes."]}}